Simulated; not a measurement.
{"formula": "In2GaAs3", "space_group": "I-4m2", "property": "vacancy", "of": {"defect": "In vacancy", "ends_as": "As on In's site beside a vacancy of As", "charge": 0}, "method": {"name": "r²SCAN+rVV10 supercell, relaxed in a fixed cell", "program": "dft", "known_error": "In 25 pure metals the vacancy's energy was 0.3 eV from the measured one on average and up to 1.1 eV off, and five vacancies other than O's in compounds with a gap were 0.2 to 1.1 eV too low; no alloy or metallic compound was checked, and of magnetic compounds only two oxides, whose O vacancies were 0.3 and 0.9 eV too high."}, "notes": ["It is in a supercell of 60 atoms that repeats every 11.1 Å.", "In the compound the chemical potential of In is at most its element's, and wherever it is lower, the vacancy costs less by as much.", "This functional tends to spread electrons that may really be localised, with a distortion and a deep level, and no starting structure was made to localise a single one.", "Only the neutral defect was calculated, though in a crystal with a gap a charged one may cost less."], "caution": "Some of these results are doubtful; see the notes after them.", "structure": {"cell": {"a": 4.19, "c": 17.892}, "sites": [["In", "4e", 0, 0, 0.3373], ["Ga", "2a", 0, 0, 0], ["As", "2c", 0, 0.5, 0.25], ["As", "4f", 0, 0.5, 0.5748]], "relaxed_in": "r²SCAN+rVV10", "starting_structure": "a calculated one from the Materials Project"}, "values": {"formation_energy_with_its_atom_put_in_its_element_eV": 3.0, "the_same_with_no_atom_moved_eV": 4.16, "element_as": "fcc In (space group Fm-3m)", "change_of_net_moment_muB": null}, "ground_state": {"method": "r²SCAN+rVV10", "program": "dft", "energy_above_hull_meV_per_atom": 21, "magnetic_order": "none"}, "notes_on_the_results": {"notes": ["Relaxing moves the nearest atoms: 4 As by 0.08 to 2.37 Å inwards. One As atom moves into the empty site and leaves its own, so the defect is an antisite beside a vacancy of As. The distances that shorten by 0.4 Å or more, to under 3.6 Å, are 2 As–As from 4.31 to 2.50 Å, 1 As–As from 4.19 to 2.57 Å and 1 In–In from 4.19 to 3.07 Å.", "It has no moment in this cell, where both spins share an odd number of electrons equally, though a lone vacancy would have at least one unpaired. The crystal's gap in r²SCAN+rVV10 is 0.25 eV, and the vacancy leaves 1.0 electrons in the conduction band or near it. Electrons or holes crowd the band of so small a cell, and an estimate of that, 0.20 eV, has been taken off the energy. Even so, the vacancy's energy can lie 0.5 eV from a lone one's.", "A learned potential (PET-OMat) gave DFT its first guess, and found no other low minimum by pushing the atoms around this vacancy. Five further starting structures for DFT had a new bond between two of the vacancy's anions, or one anion moved into the empty site. One of the second kind gave the lowest form. Also relaxed: the same site from its first guess, 0.38 eV higher (its largest move is As's 0.45 Å); the same site from a starting structure with an anion in the empty site, 0.70 eV higher (its largest move is As's 2.50 Å, its shortest new contact is As–As at 2.48 Å and its highest filled level lies about 0.2 eV above the valence band); the same site from a starting structure with bonded anions, 1.02 eV higher (its largest move is As's 1.15 Å and its shortest new contact is As–As at 2.68 Å).", "The remaining notes are on the crystal's structure and ground state.", "In r²SCAN+rVV10, a gap as narrow as this crystal's is often half the real one, or less."]}, "run_times": {"this_property": ["The learned potential PET-OMat, relaxations of a supercell with a vacancy (59 atoms, 1 defect position): 27 s on 16 vCPUs (Intel Xeon).", "r²SCAN+rVV10 relaxation in a fixed cell, 8 runs (8 k-points): from 62 s to 2.5 min (both of those: 59 atoms, 9 steps) on 16 vCPUs, summing to 13 min.", "r²SCAN+rVV10 single point, 17 runs: from 12 s (6 atoms, 360 k-points) to 2.6 min (59 atoms, 8 k-points, spin-polarised) on 16 vCPUs, summing to 27 min.", "r²SCAN+rVV10 single point (6 atoms, 80 k-points): 9 s on 4 vCPUs (Intel Xeon).", "Together these used 11 vCPU-hours.", "Its runs, timed or not, include those on the perfect crystal, but not any shared ones behind its element's energy."]}}